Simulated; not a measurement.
{"formula": "Ba6Au3O", "space_group": "Cmc2_1", "property": "plasma frequency and Fermi velocity", "method": {"name": "r²SCAN", "program": "The DFT code and BoltzTraP2 26.3.1", "known_error": "In our tests on 28 metals, its plasma frequencies missed the measured ones by 13% in the median and were mostly too high, most of all in the magnets Fe and FeSn, at 1.7 and 2.6 times the measured."}, "notes": ["BoltzTraP2 interpolated the bands from 322 irreducible k-points. The sums over the Fermi surface are at 300 K, without spin–orbit coupling. The plasma frequency is Drude's, unscreened. All electrons are taken to have one mean free path λ, which isn't calculated. Correlations that make electrons heavier are left out."], "values": {"plasma_frequency_eV": 1.35, "rms_fermi_velocity_1e5_m_per_s": 1.82, "resistivity_times_mean_free_path_1e-16_ohm_m2": 52.8, "lowest_plasma_frequency_eV": 1.09, "highest_plasma_frequency_eV": 1.55, "resistivity_times_mean_free_path_along_best_axis_1e-16_ohm_m2": 42.8, "resistivity_times_mean_free_path_along_worst_axis_1e-16_ohm_m2": 72.0}, "structure": {"cell": {"a": 12.76, "b": 16.092, "c": 7.707}, "sites": [["Ba", "4a", 0, 0.0521, 0], ["Ba", "4a", 0, 0.2161, 0.4264], ["Ba", "8b", 0.1536, 0.2673, 0.952], ["Ba", "8b", 0.1652, 0.4769, 0.4392], ["Au", "4a", 0, 0.3931, 0.7184], ["Au", "8b", 0.1722, 0.1036, 0.6595], ["O", "4a", 0, 0.2005, 0.0988]], "relaxed_in": "r²SCAN", "starting_structure": "a calculated one from the Alexandria database"}, "ground_state": {"method": "r²SCAN", "program": "dft", "energy_above_hull_meV_per_atom": 19, "magnetic_order": "none"}, "notes_on_the_results": {"notes": ["The plasma frequency is 1.55 eV along b, 1.38 along c and 1.09 along a, with a root mean square of 1.35. On their own k-mesh, these sums have 0.84 states per eV and atom at the Fermi level.", "The resistivity times λ is 42.8 × 10⁻¹⁶ Ω m² along b, 51.0 along c and 72.0 along a, with a harmonic mean of 52.8."]}, "run_times": {"this_property": ["r²SCAN single point with band energies, 7 runs (20 atoms, 54 k-points): from 17 s (bands at 24 k-points) to 5.0 min (bands at 320 k-points) on 16 vCPUs, summing to 16 min.", "BoltzTraP2, band interpolation and Boltzmann transport, 4 runs (20 atoms, 10 bands): from 3 s (24 irreducible k-points) to 4 s (322 irreducible k-points) on 4 vCPUs (AMD EPYC), summing to 13 s.", "Together these used 4.2 vCPU-hours."]}}